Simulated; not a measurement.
{"formula": "BaPtNpO6", "space_group": "P312", "property": "effective masses", "method": {"name": "r²SCAN without spin–orbit coupling or phonons, as the bare bands' conductivity masses, averaged over each edge's carriers at 300 K", "program": "The DFT code and BoltzTraP2 26.3.1", "known_error": "We have no test on magnets or on bands as narrow as its electrons', whose masses depend strongly on the functional, and whose real carriers often hop as small polarons."}, "notes": ["A carrier's mass is the harmonic mean over directions.", "The distance to the next band is the least at one k-point, among the states within 0.1 eV of the edge.", "A density-of-states mass is that of one band with both spins which would hold as many carriers.", "The moments are held in their order, which a real crystal may have lost at 300 K. Another order, even of nearly the same energy, can halve or double a heavy mass.", "Values are capped at 50 mₑ. A heavier mass is only rough, and the interpolation's noise can make it far too light.", "In reality an actinide's 5f bands are much changed by spin–orbit coupling and by correlation, which are left out, so the figures for any edge that is made of them are only a rough guide.", "Coordinates of k are in the reciprocal axes of the conventional cell.", "The remaining notes are on the crystal's structure and ground state.", "A partly filled 5f shell has several states in r²SCAN, and a calculation can end in one that is up to 0.1 eV per atom above the lowest, with another gap and another ranking of the magnetic orders.", "The ground state's moments on neptunium are the spins alone, without the orbital moments that spin–orbit coupling brings. The real moments on neptunium, and their order, may be quite different, or they may vanish.", "r²SCAN puts the filled 5f levels of neptunium too high and the empty ones too low, so the real gap may be much wider than r²SCAN's, as it was by 1.5 to 2 eV in our tests of three dioxides.", "With spin–orbit coupling a gap in r²SCAN is usually too narrow, so it needn't be nearer the real one than the gap without.", "r²SCAN can choose the wrong magnetic order, or give one to a crystal that really has none."], "caution": "Some of these results are doubtful; see the notes after them.", "values": {"electron_mass_mₑ": 8.5, "electron_masses_by_direction_mₑ": {"in the ab plane": 5.8, "along c": "over 50"}, "electron_density_of_states_mass_mₑ": 14, "effective_density_of_conduction_states_at_300_K_per_cm3": 1.3e+21, "conduction_bottom_at": "M", "distance_to_the_next_conduction_band_of_its_spin_eV": 0.0, "distance_to_the_conduction_bottom_of_the_other_spin_eV": 0.09, "hole_mass_mₑ": 2.9, "hole_masses_by_direction_mₑ": {"in the ab plane": 2.8, "along c": 3.1}, "hole_density_of_states_mass_mₑ": 3.6, "effective_density_of_valence_states_at_300_K_per_cm3": 1.7e+20, "valence_top_at": "near k = (0, 0, 0.38)", "distance_to_the_next_valence_band_of_its_spin_eV": 0.0, "distance_to_the_valence_top_of_the_other_spin_eV": 0.01}, "structure": {"cell": {"a": 5.332, "c": 5.977}, "sites": [["Ba", "1a", 0, 0, 0], ["Pt", "1d", "1/3", "2/3", 0.5], ["Np", "1f", "2/3", "1/3", 0.5], ["O", "6l", 0.0081, 0.3668, 0.691]], "relaxed_in": "r²SCAN", "starting_structure": "a calculated one from the Alexandria database"}, "ground_state": {"method": "r²SCAN", "program": "dft", "energy_above_hull_meV_per_atom": 72, "magnetic_order": "ferromagnetic", "kind_of_order_is_decided_in_this_method": false}, "notes_on_the_results": {"notes": ["Electrons, whose edge lies at M: 5.83 mₑ in the ab plane and 92 along c, with a harmonic mean of 8.48. Their density-of-states mass, that of one band with both spins which would hold as many carriers as all their valleys do, is 14.0 mₑ. At the edge's own wavevector, the next band of its spin lies 0.34 eV higher. Among the states within 0.1 eV of the edge, that vertical distance falls to zero. The other spin's edge lies about 0.09 eV higher.", "The gap of these bands, 1.77 eV, is well under HSE06's, 2.96, so their edges may be other states than the real ones, or have other shapes.", "The remaining notes are on the crystal's structure and ground state.", "The magnetic order is undecided, since the lowest states are too close to rank with confidence."]}, "run_times": {"this_property": ["r²SCAN single point with band energies, 5 runs (9 atoms, 392 k-points, spin-polarised): from 16 s (bands at 26 k-points) to 69 s (bands at 320 k-points) on 16 vCPUs, summing to 3.9 min.", "r²SCAN single point with band energies (9 atoms, 392 k-points, bands at 1 k-point, spin-polarised): 58 s on 4 vCPUs (Intel Xeon).", "BoltzTraP2, band interpolation and Boltzmann transport (9 atoms, 11 bands, 331 irreducible k-points): 9 s on 4 vCPUs (AMD EPYC).", "Together these used 66 vCPU-minutes."]}}